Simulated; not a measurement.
{"formula": "SrNiO3", "space_group": "P6_3/mmc", "property": "surface energy and band edges", "of": {"face": "(1 0 -1 0)", "termination": "Sr, with O at 0.12 Å beneath it as cut"}, "method": {"name": "r²SCAN+U (U = 2.4 eV on Ni) on a slab, with HSE06 for the band edges that are marked so", "program": "dft", "known_error": "In our tests on ten faces, ionisation energies were on average 0.4 eV off in HSE06 and 0.8 in r²SCAN, and up to 1.1 and 1.7 too low (MgO), and seven faces' affinities 0.3 and 0.4 eV off on average, and up to 0.9 and 1.2; the surface energy is untested. No slab in those tests had a U."}, "notes": ["The cut breaks 31.4 Sr–O (2.69 to 2.90 Å) bonds per nm², for the two new faces together.", "With a U, the d or f electrons at a face may have several states, and no other was sought.", "The slab is bare and stoichiometric. A learned potential (PET-OMat) chose its cut and starting positions, from which r²SCAN+U relaxed it, with its middle held. A reconstruction may have been missed.", "The remaining notes are on the crystal's structure and ground state.", "In a compound of low-spin Fe, Co or Ni without moments, the gap in r²SCAN+U can be too wide as well as too narrow."], "caution": "Some of these results are doubtful; see the notes after them.", "values": {"surface_energy_J_per_m2": 0.72, "ionisation_energy_eV": 4.67, "electron_affinity_eV": 2.91, "ionisation_energy_hse06_eV": 5.54, "electron_affinity_hse06_eV": 2.51, "gap_at_face_eV": 1.75, "tensile_surface_stress_averaged_over_directions_N_per_m": 1.0, "outer_atoms_move_out_from_slab_middle_A": {"Sr": -0.25}}, "structure": {"cell": {"a": 5.379, "c": 4.734}, "sites": [["Sr", "2c", "1/3", "2/3", 0.25], ["Ni", "2a", 0, 0, 0], ["O", "6h", 0.8459, 0.6918, 0.25]], "relaxed_in": "r²SCAN+U (U = 2.4 eV on Ni)", "starting_structure": "a calculated one from the Materials Cloud three-dimensional crystals database, as copied in the data set Massive Atomic Diversity", "slab": {"atoms": 50, "thickness_A": 23.3, "surface_cell": {"a": 4.73, "b": 5.38, "gamma": 90.0}}}, "ground_state": {"method": "r²SCAN+U", "program": "dft", "energy_above_hull_meV_per_atom": 17, "magnetic_order": "none"}, "notes_on_the_results": {"notes": ["The band edges in HSE06 rest on its gap for the crystal, of 3.03 eV. If this gap lies between the filled and the empty d levels of Ni, HSE06 may overstate it, since in pyrite it sets such levels over 1 eV farther apart than GW does (Zhang and Jiang, 2021, Front. Chem. 9, 747972).", "The remaining notes are on the crystal's structure and ground state.", "The crystal lies 17 meV per atom above another structure of this formula, one from our own calculations in space group Pnma."]}, "run_times": {"this_property": ["The learned potential PET-OMat, first guess at the structure, which DFT may not use (10 atoms): 13 s on 4 vCPUs (AMD EPYC).", "The learned potential PET-OMat, screening and relaxations of candidate slabs, 3 runs (at most 128 atoms): from 1.9 min (1 face) to 5.7 min (12 faces) on 16 vCPUs, summing to 9.9 min.", "r²SCAN+U relaxation in a fixed cell, 7 runs (cell with vacuum): from 23 s (30 atoms, 12 k-points, 4 steps) to 25 min (80 atoms, 28 k-points, 8 steps) on 16 vCPUs, summing to 57 min.", "r²SCAN+U single point, 6 runs: from 10 s (10 atoms, 135 k-points) to 2.6 min (40 atoms, 15 k-points, cell with vacuum) on 4 vCPUs (AMD EPYC), summing to 6.2 min.", "r²SCAN+U single point, 5 runs: from 24 s (50 atoms, 20 k-points, cell with vacuum) to 3.6 min (50 atoms, 66 k-points, cell with vacuum) on 16 vCPUs (AMD EPYC), summing to 11 min.", "r²SCAN+U single point (80 atoms, 66 k-points, cell with vacuum): 17 min on 32 vCPUs (AMD EPYC).", "r²SCAN+U single point with band energies, 2 runs (cell with vacuum): 58 s (60 atoms, 15 k-points, bands at 18 k-points) and 2.2 min (50 atoms, 20 k-points, bands at 28 k-points) on 16 vCPUs (AMD EPYC).", "r²SCAN+U single point with band energies, 2 runs (10 atoms, bands at 1 k-point): 8 s (80 k-points) and 9 s (5×5×5 k-mesh) on 4 vCPUs (AMD EPYC).", "r²SCAN+U single point with band energies (80 atoms, 66 k-points, bands at 18 k-points, cell with vacuum): 18 min on 32 vCPUs (AMD EPYC).", "HSE06 single point with band energies (10 atoms, 5×5×5 k-mesh, bands at 2 k-points): 25 s on 16 vCPUs (AMD EPYC).", "HSE06 single point, 3 runs (cell with vacuum): from 3.0 min (30 atoms, 9 k-points) to 20 min (50 atoms, 8 k-points) on 16 vCPUs (AMD EPYC), summing to 31 min.", "Together these used 49 vCPU-hours.", "These runs were for 3 cuts of its faces together."]}}